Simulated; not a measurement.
{"formula": "Ta3WMo8", "space_group": "P1", "property": "Bader charges", "method": {"name": "r²SCAN, with Bader's analysis of the density", "program": "our DFT code", "known_error": "In our tests on over 100 crystals, our DFT code's and VASP's mean charges of an element differed by 0.01 e in the median, and by about 0.3 e at most, in perchlorates, where our DFT code's match a calculation with all the electrons."}, "notes": ["Sites are numbered by element in the order of the structure's list, and are given only where an element's atoms differ by 0.05 e or more.", "A Bader charge is not an oxidation state: in a salt it's usually smaller, and in an alloy it also counts how the atoms share the space.", "Our own script averages the atoms' charges, and gives any maximum of the density on a bond between two like atoms of a non-metal or metalloid to those atoms.", "Electrons between the atoms, as in an electride, count as an atom's unless the density has a maximum there.", "The values leave out spin–orbit coupling."], "caution": "The crystal's structure or ground state is in some doubt; see the notes after the results.", "values": {"mean_charges_e": {"Ta": 0.54, "W": -0.44, "Mo": -0.15}, "charges_of_unlike_sites_e": {"Ta1": 0.59, "Ta2": 0.5, "Ta3": 0.55, "Mo1": -0.13, "Mo2": -0.1, "Mo3": -0.19, "Mo4": -0.14, "Mo5": -0.15, "Mo6": -0.19, "Mo7": -0.2, "Mo8": -0.09}, "mean_basin_volumes_Å3": {"Ta": 15.2, "W": 17.9, "Mo": 16.3}}, "structure": {"cell": {"a": 5.294, "b": 6.377, "c": 6.932, "alpha": 103.02, "beta": 110.25, "gamma": 107.85}, "sites": [["Ta", "1a", 0, 0, 0], ["Ta", "1a", 0.0035, 0.6587, 0.6623], ["Ta", "1a", 0.4957, 0.7483, 0.4986], ["W", "1a", 0.4985, 0.087, 0.8354], ["Mo", "1a", 0.0015, 0.1664, 0.6653], ["Mo", "1a", 0.4956, 0.2451, 0.4956], ["Mo", "1a", 0.5003, 0.5775, 0.8326], ["Mo", "1a", 0.5026, 0.4155, 0.1654], ["Mo", "1a", 0.5028, 0.915, 0.1633], ["Mo", "1a", 0.9965, 0.3281, 0.3297], ["Mo", "1a", 0.9966, 0.8315, 0.3318], ["Mo", "1a", 0.9996, 0.4971, 0.001]], "relaxed_in": "r²SCAN", "starting_structure": "a calculated one from the Alexandria database"}, "ground_state": {"method": "r²SCAN", "program": "our DFT code", "energy_above_hull_meV_per_atom": 31, "magnetic_order": "none"}, "notes_on_the_results": {"notes": ["The remaining notes are on the crystal's structure and ground state.", "Another structure of this formula, one built by analogy with a form of Ta₃VMo₈, in space group Immm, lies 31 meV per atom below the crystal."]}, "run_times": {"this_property": ["Our DFT code, r²SCAN single point with Bader charges (12 atoms, 490 k-points): 72 s on 16 vCPUs (Intel Xeon)."]}}